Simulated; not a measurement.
{"material": "ZrO2 with Y on 9.38% of the cation sites and V on 9.38% of the cation sites, stress-free", "wanted": "its permittivity, stiffness and piezoelectric constants", "series": ["Fluorite oxides with 3 Y on cation sites and 3 V on cation sites, in a cell of 32 formula units, stress-free: the host changes", "ZrO2 with 3 X on cation sites and 3 V on cation sites, in a cell of 32 formula units, stress-free: the element X changes", "ZrO2 with n Y on cation sites and n V on cation sites, in a cell of 32 formula units, stress-free: the number n changes"], "method": "Plane-wave PAW DFT in our DFT code, at 0 K, in a neutral periodic cell of 32 formula units, Zr26Y3V3O64, with a smooth cutoff centred at 570 eV (510 in HSE06). Structures were searched with the learned potential PET-MAD, and relaxed on the forces of r²SCAN+rVV10. The cations are in one fixed quasi-random arrangement. The search for the tetragonal phase leans against forms in which Hf and Zr lose their eighth bond, so such a form can lie lower. The cell's edges are relaxed and its angles held, but for the monoclinic one. Values in r²SCAN, PBEsol, LDA and HSE06 are each relaxed again in that functional, on its own lattice. Gaps are between the last filled and the first empty level on four k-points that include Γ, after a search for lower electronic states. Optical permittivities and Born charges are by perturbation theory, on k-points that our DFT code refines. The ions' harmonic response, the stiffness and the Berry phases are by finite differences on the k-point (¼, ¼, ¼), and in HSE06 on those four points.", "definitions": "Permittivities are relative and at fixed strain, stiffnesses are at fixed field, and piezoelectric constants are the proper ones. All are those of one domain, with no part from moving walls, hopping defects or a change of phase. Axes 1, 2 and 3 are x, y and z, which lie along or near each cell's a, b and c. In the polar phase a is the long axis, and c points along the polarisation as counted from the fluorite structure. The tetragonal phase has a cell like the fluorite's, and its fourfold axis is that of its largest shift, which is usually a. d33f is along c, with the plane across it clamped. A mean is a third of the trace. The effective polar frequency is that at which one vibration with all the Born charges' strength would give the ions' part of the permittivity. The shifts are means along axis 3, for a field or a strain along it, and linearity is tested only there. Coordinations are Hoppe's effective ones.", "known_errors": ["Mean errors of r²SCAN+rVV10 against measurements at room temperature, with marks that were set beforehand: monoclinic and polar fluorites' static permittivity, 17% on 4 values (mark 25%); bulk yttria-stabilised zirconia's static permittivity, 21% on 4 values (mark 20%) and 44% on 1 change with doping, which misses; doped tetragonal and cubic films' static permittivity, 41% on 6 values (mark 25%), which misses; yttria-stabilised zirconia's optical permittivity, 9% on 1 value (mark 10%).", "For HfO2 and its alloys alone, the sizes were off by these amounts: static permittivity −31 to +145% (8 values).", "For ZrO2 and its alloys alone, the sizes were off by these amounts: static permittivity −11 to +27% (6 values); optical permittivity +9% (1 value).", "Laboratories differ by up to about half on these permittivities. Stiffnesses, piezoelectric constants, strained films and uncompensated vacancies weren't checked against measurements.", "Against denser k-meshes, in one or two doped cells, the semilocal permittivities, stiffnesses and e33 moved by 0.2% at most, and the shears' e by under 2%, but the one k-point splits tetragonal HfO2's two equal principal values by up to 6%.", "In 16 polar cells VASP, along our DFT code's patterns of shifts, differed on average by 2.9% in the ions' part of ε33, 3.7% in e33 and 0.6% in C33.", "In 3 doped hafnias, the standard deviation between two or three quasi-random arrangements was 0 to 2% in the monoclinic phase's mean static permittivity, 1 to 5% in the polar one's, 18 to 39% in the tetragonal one's and 7 to 43% in e33.", "In 5 doped zirconias, the standard deviation between two or three quasi-random arrangements was 0 to 1% in the monoclinic phase's mean static permittivity, 1 to 10% in the polar one's, 2 to 7% in the tetragonal one's and 3 to 32% in e33."], "doubts": ["Some of these results are doubtful; see the notes after them."], "phases": {"polar orthorhombic (Pca2₁)": {"mean_static_permittivity": {"r²SCAN+rVV10": 38.8, "r²SCAN": 36.6, "PBEsol": 39.0, "LDA": 33.8, "HSE06": 34.0}, "static_permittivity_11_22_33": {"r²SCAN+rVV10": [30.4, 34.8, 51.4], "r²SCAN": [26.5, 36.1, 47.2], "PBEsol": [32.1, 38.2, 46.8], "LDA": [29.8, 32.8, 38.8], "HSE06": [25.3, 34.1, 42.4]}, "mean_optical_permittivity": {"r²SCAN+rVV10": 5.18, "r²SCAN": 5.13, "PBEsol": 5.67, "LDA": 5.72, "HSE06": 4.7}, "e33_C_per_m2": {"r²SCAN+rVV10": -1.97, "r²SCAN": -1.39, "LDA": -1.02, "HSE06": -1.18}, "e31_C_per_m2": {"r²SCAN+rVV10": -3.0, "r²SCAN": -2.7, "LDA": -0.55, "HSE06": -2.63}, "e32_C_per_m2": {"r²SCAN+rVV10": -2.98, "r²SCAN": -2.47, "LDA": -1.25, "HSE06": -2.17}, "e15_C_per_m2": {"r²SCAN+rVV10": -1.2, "r²SCAN": -0.8, "LDA": -0.13, "HSE06": -0.63}, "e24_C_per_m2": {"r²SCAN+rVV10": 0.76, "r²SCAN": 0.83, "LDA": 0.87, "HSE06": 0.82}, "d33_pm_per_V": {"r²SCAN+rVV10": -59.7, "r²SCAN": -10.0, "LDA": -2.1, "HSE06": -5.2}, "d31_pm_per_V": {"r²SCAN+rVV10": -99.4, "r²SCAN": -21.4, "LDA": 0.6, "HSE06": -13.9}, "d32_pm_per_V": {"r²SCAN+rVV10": -94.6, "r²SCAN": -13.8, "LDA": -3.6, "HSE06": -4.9}, "d15_pm_per_V": {"r²SCAN+rVV10": -673.4, "r²SCAN": -126.5, "LDA": -2.3, "HSE06": -75.1}, "d24_pm_per_V": {"r²SCAN+rVV10": -77.4, "r²SCAN": 4.9, "LDA": 12.8, "HSE06": 15.4}, "d33f_pm_per_V": {"r²SCAN+rVV10": -26.22, "r²SCAN": -14.53, "LDA": -2.83, "HSE06": -8.75}, "C11_C22_C33_GPa": {"r²SCAN+rVV10": [254, 336, 358], "r²SCAN": [233, 333, 354], "LDA": [321, 357, 366], "HSE06": [213, 335, 352]}, "C23_C13_C12_GPa": {"r²SCAN+rVV10": [128, 83, 97], "r²SCAN": [129, 77, 91], "LDA": [137, 113, 131], "HSE06": [126, 63, 83]}, "C44_C55_C66_GPa": {"r²SCAN+rVV10": [51, 16, 59], "r²SCAN": [51, 13, 58], "LDA": [66, 52, 70], "HSE06": [53, 13, 58]}, "Hill_bulk_and_shear_moduli_GPa": {"r²SCAN+rVV10": [119, 39], "r²SCAN": [153, 47], "LDA": [199, 77], "HSE06": [151, 48]}, "gap_eV": {"r²SCAN+rVV10": 2.36, "r²SCAN": 2.44, "PBEsol": 2.03, "LDA": 1.85, "HSE06": 3.79}, "lattice_constants_A": {"r²SCAN+rVV10": [5.328, 5.059, 5.103], "r²SCAN": [5.356, 5.071, 5.115], "PBEsol": [5.31, 5.046, 5.092], "LDA": [5.244, 5.007, 5.053], "HSE06": [5.354, 5.056, 5.101]}, "no_value": {"PBEsol": "It's unstable against some strain, so nothing that rests on its stiffness is given."}, "what_explains_them_in_r²SCAN+rVV10": {"volume_per_cation_site_A3": 34.39, "density_g_per_cm3": 5.758, "by_element": {"Y": {"coordination": 6.7, "bond_A": 2.27, "bader_charge_e": 2.25, "mean_born_charge_e": 4.07, "shift_against_O_pm_per_MV_per_cm": 1.81, "shift_against_O_pm_per_percent_of_strain": -1.68}, "Zr": {"coordination": 6.2, "bond_A": 2.127, "bader_charge_e": 2.69, "mean_born_charge_e": 5.43, "shift_against_O_pm_per_MV_per_cm": 2.23, "shift_against_O_pm_per_percent_of_strain": -1.3}, "V": {"coordination": 4.6, "bond_A": 1.826, "bader_charge_e": 2.36, "mean_born_charge_e": 5.57, "shift_against_O_pm_per_MV_per_cm": 1.76, "shift_against_O_pm_per_percent_of_strain": -0.96}, "O": {"coordination": 3.0, "bond_A": 2.085, "bader_charge_e": -1.31, "mean_born_charge_e": -2.66}}, "largest_shear_stress_that_the_held_shape_leaves_GPa": 1.4, "anions'_mean_polar_shift_A": 0.193, "effective_polar_frequency_per_cm": 238, "ions'_part_of_the_permittivity_33": {"linear": 46.1, "between fields of ±1 MV/cm": 49.3}, "with_the_ions_clamped": {"e33_C_per_m2": 0.5, "C33_GPa": 425}, "ions'_part_of_e33_C_per_m2": {"linear": -2.47, "between strains of ±0.5%": -2.47}}}, "tetragonal (P4₂/nmc)": {"mean_static_permittivity": {"r²SCAN+rVV10": 36.5, "r²SCAN": 38.7, "PBEsol": 39.1, "LDA": 35.0, "HSE06": 37.3}, "static_permittivity's_principal_values": {"r²SCAN+rVV10": [23.9, 38.1, 47.3], "r²SCAN": [24.4, 40.5, 51.1], "PBEsol": [26.2, 39.7, 51.3], "LDA": [25.6, 35.6, 43.8], "HSE06": [25.0, 38.3, 48.6]}, "mean_optical_permittivity": {"r²SCAN+rVV10": 5.15, "r²SCAN": 5.11, "PBEsol": 5.64, "LDA": 5.67, "HSE06": 4.72}, "Hill_bulk_and_shear_moduli_GPa": {"r²SCAN+rVV10": [187, 54]}, "gap_eV": {"r²SCAN+rVV10": 2.53, "r²SCAN": 2.56, "PBEsol": 2.23, "LDA": 2.17, "HSE06": 3.94}, "lattice_constants_A": {"r²SCAN+rVV10": [5.12, 5.202, 5.096], "r²SCAN": [5.131, 5.225, 5.107], "PBEsol": [5.112, 5.18, 5.084], "LDA": [5.072, 5.12, 5.044], "HSE06": [5.121, 5.207, 5.094]}, "share_of_Hf_and_Zr_with_eight_bonds_of_those_that_vacancies_allow": {"r²SCAN+rVV10": 0.92, "r²SCAN": 0.88, "PBEsol": 0.92, "LDA": 0.92, "HSE06": 0.88}, "what_explains_them_in_r²SCAN+rVV10": {"volume_per_cation_site_A3": 33.93, "density_g_per_cm3": 5.835, "by_element": {"Y": {"coordination": 7.5, "bond_A": 2.304, "bader_charge_e": 2.26, "mean_born_charge_e": 4.08, "shift_against_O_pm_per_MV_per_cm": 0.92}, "Zr": {"coordination": 6.4, "bond_A": 2.14, "bader_charge_e": 2.69, "mean_born_charge_e": 5.48, "shift_against_O_pm_per_MV_per_cm": 1.73}, "V": {"coordination": 4.0, "bond_A": 1.753, "bader_charge_e": 2.32, "mean_born_charge_e": 4.94, "shift_against_O_pm_per_MV_per_cm": 0.55}, "O": {"coordination": 2.9, "bond_A": 2.072, "bader_charge_e": -1.31, "mean_born_charge_e": -2.65}}, "largest_shear_stress_that_the_held_shape_leaves_GPa": 0.6, "anions'_mean_tetragonal_shift_along_a_b_c_A": [0.13, 0.27, 0.08], "effective_polar_frequency_per_cm": 245, "ions'_part_of_the_permittivity_33": {"linear": 39.5, "between fields of ±1 MV/cm": 39.7}}}, "monoclinic (P2₁/c)": {"mean_static_permittivity": {"r²SCAN+rVV10": 22.8, "r²SCAN": 23.0, "PBEsol": 23.8, "LDA": 23.1, "HSE06": 22.2}, "static_permittivity's_principal_values": {"r²SCAN+rVV10": [17.8, 24.2, 26.2], "r²SCAN": [17.9, 24.4, 26.7], "PBEsol": [18.9, 25.0, 27.5], "LDA": [18.5, 24.6, 26.1], "HSE06": [17.3, 23.1, 26.1]}, "mean_optical_permittivity": {"r²SCAN+rVV10": 5.06, "r²SCAN": 5.02, "PBEsol": 5.54, "LDA": 5.6, "HSE06": 4.6}, "Hill_bulk_and_shear_moduli_GPa": {"r²SCAN+rVV10": [188, 75]}, "gap_eV": {"r²SCAN+rVV10": 2.34, "r²SCAN": 2.37, "PBEsol": 2.02, "LDA": 1.97, "HSE06": 3.72}, "lattice_constants_A": {"r²SCAN+rVV10": [5.375, 5.133, 5.173], "r²SCAN": [5.394, 5.15, 5.182], "PBEsol": [5.351, 5.124, 5.176], "LDA": [5.288, 5.078, 5.147], "HSE06": [5.382, 5.144, 5.165]}, "what_explains_them_in_r²SCAN+rVV10": {"angles_deg": [90.0, 90.0, 98.2], "volume_per_cation_site_A3": 35.31, "density_g_per_cm3": 5.606, "by_element": {"Y": {"coordination": 6.5, "bond_A": 2.246, "bader_charge_e": 2.23, "mean_born_charge_e": 3.97, "shift_against_O_pm_per_MV_per_cm": 0.54}, "Zr": {"coordination": 6.4, "bond_A": 2.131, "bader_charge_e": 2.68, "mean_born_charge_e": 5.37, "shift_against_O_pm_per_MV_per_cm": 0.71}, "V": {"coordination": 4.4, "bond_A": 1.816, "bader_charge_e": 2.36, "mean_born_charge_e": 5.58, "shift_against_O_pm_per_MV_per_cm": 0.81}, "O": {"coordination": 3.0, "bond_A": 2.087, "bader_charge_e": -1.3, "mean_born_charge_e": -2.63}}, "largest_shear_stress_that_the_held_shape_leaves_GPa": 2.7, "effective_polar_frequency_per_cm": 324, "ions'_part_of_the_permittivity_33": {"linear": 19.0, "between fields of ±1 MV/cm": 19.0}}}}, "changes": {"from": "ZrO2, stress-free", "the polar phase's mean static permittivity": {"r²SCAN+rVV10": 13.8, "r²SCAN": 10.8, "PBEsol": 12.6, "LDA": 9.3, "HSE06": 9.2, "methods_agree_on_the_sign": "yes"}, "the polar phase's e33, in C/m²": {"r²SCAN+rVV10": -0.31, "r²SCAN": 0.09, "LDA": 0.76, "HSE06": 0.23, "methods_agree_on_the_sign": "no"}, "the polar phase's d33 with its plane clamped, in pm/V": {"r²SCAN+rVV10": -21.79, "r²SCAN": -10.63, "LDA": 1.93, "HSE06": -5.19, "methods_agree_on_the_sign": "no"}, "the tetragonal phase's mean static permittivity": {"r²SCAN+rVV10": -12.2, "r²SCAN": -18.1, "PBEsol": -12.4, "LDA": -5.2, "HSE06": -15.0, "methods_agree_on_the_sign": "yes"}, "the monoclinic phase's mean static permittivity": {"r²SCAN+rVV10": 3.0, "r²SCAN": 2.9, "PBEsol": 3.2, "LDA": 3.6, "HSE06": 3.0, "methods_agree_on_the_sign": "yes"}}, "r²SCAN+rVV10_structure_of_the_polar_phase": {"cell_A": [[10.657, 0.0, 0.0], [0.0, 10.118, 0.0], [0.0, 0.0, 10.205]], "fractional_positions": {"Y": "0.9954 0.9914 0.9904; 0.5080 0.7496 0.7443; 0.4919 0.4922 0.4994", "Zr": "0.9849 0.9990 0.5006; 0.0043 0.7513 0.7383; 0.0104 0.7594 0.2500; 0.9831 0.4927 0.9985; 0.9844 0.5012 0.4990; 0.0056 0.2561 0.7483; 0.0193 0.2611 0.2586; 0.7608 0.9872 0.7542; 0.7677 0.9965 0.2450; 0.7380 0.7587 0.0070; 0.7294 0.7668 0.4970; 0.7635 0.4899 0.2456; 0.7337 0.2553 0.9926; 0.7394 0.2583 0.5011; 0.4856 0.9811 0.0014; 0.4849 0.0002 0.5042; 0.5145 0.7586 0.2502; 0.4845 0.4794 0.0127; 0.5014 0.2452 0.7545; 0.2613 0.9819 0.7542; 0.2479 0.0086 0.2394; 0.2384 0.7452 0.0080; 0.2359 0.7708 0.4913; 0.2631 0.4938 0.2623; 0.2253 0.2491 0.0037; 0.2392 0.2692 0.5221", "V": "0.7761 0.4992 0.7359; 0.5346 0.2460 0.2426; 0.2885 0.5053 0.7491", "O": "0.8592 0.8432 0.8665; 0.8842 0.8613 0.6203; 0.8612 0.8644 0.3716; 0.8814 0.8504 0.1238; 0.9404 0.5803 0.8150; 0.8243 0.6029 0.5939; 0.9245 0.5995 0.3316; 0.8212 0.5910 0.0741; 0.8312 0.3740 0.8577; 0.8965 0.3641 0.6189; 0.8578 0.3654 0.3747; 0.8942 0.3548 0.1220; 0.9134 0.1001 0.8213; 0.8194 0.0986 0.5778; 0.9289 0.1014 0.3337; 0.8195 0.0964 0.0773; 0.6183 0.8772 0.8791; 0.6330 0.9086 0.6199; 0.6079 0.8963 0.3732; 0.6363 0.8922 0.1257; 0.6939 0.6113 0.8220; 0.5808 0.6693 0.5651; 0.6781 0.6529 0.3239; 0.5720 0.6513 0.0749; 0.5802 0.3567 0.8927; 0.6625 0.4039 0.6427; 0.6054 0.3756 0.3599; 0.6468 0.3877 0.1206; 0.6671 0.1392 0.8354; 0.5711 0.1705 0.5745; 0.6851 0.1582 0.3245; 0.5724 0.1514 0.0980; 0.3583 0.8502 0.8787; 0.3806 0.8646 0.6162; 0.3553 0.8939 0.3716; 0.3879 0.8508 0.1231; 0.4312 0.5692 0.8307; 0.3172 0.6078 0.6116; 0.4137 0.6203 0.3383; 0.3235 0.5833 0.0845; 0.3340 0.3596 0.8845; 0.3909 0.3656 0.6431; 0.3417 0.3805 0.3986; 0.4114 0.3482 0.1571; 0.4234 0.0846 0.8353; 0.3297 0.1068 0.5954; 0.4446 0.1369 0.3252; 0.3294 0.0914 0.0771; 0.1179 0.8513 0.8652; 0.1345 0.8973 0.6191; 0.1063 0.8934 0.3728; 0.1428 0.8781 0.1260; 0.1887 0.5994 0.8402; 0.0750 0.6610 0.5716; 0.1738 0.6575 0.3311; 0.0713 0.6482 0.0803; 0.0737 0.3439 0.9078; 0.1551 0.3971 0.6624; 0.1060 0.3929 0.3915; 0.1462 0.3860 0.1382; 0.1625 0.1224 0.8503; 0.0730 0.1595 0.5845; 0.1861 0.1581 0.3496; 0.0912 0.1355 0.1180"}}, "notes_on_the_results": {"doubts": ["In r²SCAN+rVV10, r²SCAN, PBEsol and HSE06 the polar cell lies 25 to 35% of the way from the pure phase to the tetragonal phase, so its piezoelectric constants can be far from an undistorted one's.", "In PBEsol the polar cell would deform if it were wholly free, so its permittivity is only that of a held cell.", "The polar phase's softest strain has a modulus of 2 GPa in r²SCAN+rVV10, 8 GPa in r²SCAN, 48 GPa in LDA and 9 GPa in HSE06, so the constants d that involve it are uncertain.", "The methods disagree widely on the polar phase's e33, in C/m²: from -1.97 to -1.02."]}, "run_times": ["one phase's search with PET-MAD, and its r²SCAN+rVV10 relaxations in our DFT code, 6 runs (96 atoms): 155 to 420 s each on 8 vCPUs (AMD EPYC, Intel Xeon).", "r²SCAN+rVV10 relaxations and responses to fields and strains, for 3 phases, in our DFT code (96 atoms): 9,255 s on 16 vCPUs (Intel Xeon).", "the phases relaxed again in r²SCAN, in our DFT code, with steps from PET-MAD (96 atoms): 217 s on 8 vCPUs (Intel Xeon).", "r²SCAN relaxations and responses to fields and strains, for 3 phases, in our DFT code (96 atoms): 2,542 s on 16 vCPUs (Intel Xeon).", "the phases relaxed again in PBEsol, in our DFT code, with steps from PET-MAD (96 atoms): 199 s on 8 vCPUs (AMD EPYC).", "PBEsol relaxations and responses to fields and strains, for 3 phases, in our DFT code (96 atoms): 1,159 s on 16 vCPUs (AMD EPYC).", "the phases relaxed again in LDA, in our DFT code, with steps from PET-MAD (96 atoms): 431 s on 8 vCPUs (Intel Xeon).", "LDA relaxations and responses to fields and strains, for 3 phases, in our DFT code (96 atoms): 1,500 s on 16 vCPUs (Intel Xeon).", "HSE06 relaxations and responses to fields and strains, for 3 phases, in our DFT code (96 atoms): 15,931 s on 16 vCPUs (AMD EPYC)."]}